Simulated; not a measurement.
{"formula": "FeCuSb", "space_group": "P4/nmm", "property": "Mössbauer parameters", "of": {"nucleus": "121Sb"}, "method": {"name": "r²SCAN", "program": "dft", "known_error": "In our tests its isomer shifts missed 16 measured ones by 0.5 mm/s on average, and its quadrupole couplings missed 83 measured ones of various elements, three of them Sb's, by 10% in the median."}, "notes": ["The parameters are for atoms at rest. The coupling is eQVzz, for a tabulated quadrupole moment Q of −543 mb (Stone, IAEA, INDC(NDS)-0833, 2021).", "The hyperfine field rests on the calculated magnetic order, leaves out its orbital and dipolar parts, and isn't given as a value. At Sb in Pd₂MnSb it was 15% too large (Phys. Rev. C 13, OSTI 7362589).", "The isomer shift is against InSb, from the density at the nucleus by a straight line that is fitted to measured shifts. In our tests that line put InSb itself at +0.47 mm/s, and not at zero. How well it ranks similar crystals hasn't been tested.", "Spin–orbit coupling is left out, which can move the gradients at and beside Sb. In our tests it moved some heavy elements' by next to nothing, and Bi's in Bi₂Se₃ by over half.", "The gradients are those of the magnetic state, whose order, uneven filling of the orbitals or slight distortion can give a site a gradient or an asymmetry that the structure's symmetry forbids.", "The remaining notes are on the crystal's structure and ground state.", "r²SCAN puts the magnetic metals Cr, Fe and Co too low in energy beside many of their compounds, so one that has been made can seem unstable, most of all where that element is among its competing phases.", "In square sheets of Fe in tetrahedra, r²SCAN gives moments that are too large, and often a gap. Real crystals with such sheets are mostly metals, with smaller moments or, as in FeSe and LiFeAs, no magnetic order.", "r²SCAN can give a metal moments that are too large, or that the real one lacks, and can choose the wrong order."], "structure": {"origin_choice": 2, "cell": {"a": 3.872, "c": 6.382}, "sites": [["Fe", "2a", 0.75, 0.25, 0], ["Cu", "2c", 0.25, 0.25, 0.2774], ["Sb", "2c", 0.25, 0.25, 0.6965]], "relaxed_in": "r²SCAN", "starting_structure": "a calculated one from the Materials Cloud three-dimensional crystals database, as copied in the data set Massive Atomic Diversity"}, "values": {"sites": {"Sb": {"isomer_shift_mm_per_s": 0.26, "quadrupole_coupling_mm_per_s": 4.34, "Vzz_1e21_V_per_m2": -9.91, "asymmetry": 0, "Vzz_axis": "along c (towards a neighbouring Cu)", "contact_hyperfine_field_T": null}}}, "ground_state": {"method": "r²SCAN", "program": "dft", "energy_above_hull_meV_per_atom": 45, "magnetic_order": "ferromagnetic"}, "notes_on_the_results": {"notes": ["At Sb the calculation gives a contact hyperfine field of +18.1 T, counted as positive along the crystal's net spin moment.", "By Löwdin's projections, Sb's valence shell holds 1.75 s and 3.82 p electrons, of which the p orbital along the axis of Vzz holds 1.34 electrons, and the two across it 1.24 each on average. These counts move charge from anions to cations, so they compare only between sites with like neighbours, and to about 0.03 electron. So small an imbalance says little about the gradient. In a few test crystals an s electron was worth about −19 mm/s of shift, and a p electron +1."]}, "run_times": {"this_property": ["r²SCAN single point with electric field gradients, 2 runs (6 atoms, spin-polarised): 46 s (1,960 k-points) and 75 s (4,050 k-points) on 16 vCPUs (Intel Xeon).", "r²SCAN single point (6 atoms, 968 k-points, spin-polarised): 1.9 min on 4 vCPUs (Intel Xeon).", "Together these used 40 vCPU-minutes."]}}